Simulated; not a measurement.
{"step": "Zn(C2H5)* + RuOF4* → Zn(C2H5)F* + RuOF3*", "face": "Ru(0001)", "about": "Part of a network of reactions for the thermal atomic layer deposition of Ru on itself. The slab was cut from the crystal at rev-vdW-DF2's lattice (a = 2.711, c = 4.276 Å), and is 6.4 Å thick, with its lowest 50% of atoms held. In rev-vdW-DF2's tests of this slab with Cl, CO and an adatom, a finer k-mesh than the energies' moved an energy of adsorption by up to 0.01 eV (0.5%), a wider cell (where the site was the same) by 0.01 eV (0.6%), and more held layers by 0.07 eV (3.3%), where the percentages are of those energies' mean size.", "method": "Plane-wave PAW DFT in our DFT code. rev-vdW-DF2 made the structures and vibrations, from starts that learned potentials proposed, and r²SCAN+rVV10, optB88-vdW and RPBE are single points on those structures. optB88-vdW is close kin to rev-vdW-DF2, so their agreement shows little, and RPBE has no dispersion, so it binds large fragments too weakly. A star marks what is adsorbed. Each fragment is alone in its cell on a clean face, where a film that grows is crowded and rough. Energies are electronic, with no zero-point energy unless they say so. The slab is Ru64, with its lowest 32 atoms held, in a cell of 1.02 nm² by 25 Å, with a dipole correction. Its k-mesh is 2×2 shifted for structures and 3×3 shifted for energies, which are extrapolated from a Gaussian smearing of 0.2 eV. Each energy had a search for lower electronic states. rev-vdW-DF2's also tested for a magnet, and the other methods have spin only where it found one. Wavenumbers are with the slab held still, so by the reduced mass the stretch of a bond to one of its atoms is too low, by up to about half where that atom is much the lighter. Reactants and products are each at their lowest found, and apart, from runs that aren't among those timed here. For a metal complex that any cycle doses, a whole silane, H2, O2, O3 and N2O, that is only among the forms in which it lands from the gas. Atoms count as bonded within 1.22 times the sum of their covalent radii plus 0.1 Å, and hollows of different stacking aren't told apart.", "search": "The learned potential PET-MAD began 18 scans and 40 guesses with the bonds half made, and refined the lowest, which it also tried at 24 other places. Another learned potential climbed from 32 copies of the lowest tops. DFT tried 4 of the lowest paths, and a lower one may exist. Moves between sites and conformers are taken to be faster than the step. One calculator jumped between all these structures, which is the likely cause of any warning on its trajectory's energy.", "known_errors": ["Against 15 barriers of small molecules on Ru, Rh, Ir and NiAl, derived from measurements (three are those of functionals that match molecular beams, one of them RPBE), the mean absolute error was 0.41 eV (46% of the mean size) in rev-vdW-DF2, 0.50 (55%) in r²SCAN+rVV10, 0.35 (39%) in optB88-vdW and 0.16 (18%) in RPBE. On average rev-vdW-DF2 put the 7 from the gas 0.56 eV (77%) too low, the 5 splittings on the surface 0.29 eV (31%) too low and the 3 recombinations 0.28 eV (22%) too high. In rev-vdW-DF2, 29 differences between them of over 0.2 eV (0.87 on average) were 58% off, and 86% had the right sign. So rev-vdW-DF2 missed our pass mark (0.2 eV and 25%, with differences under 50% off and 85% right in sign). RPBE met it. Trends between faces are barely tested. No measured case had a halogen, a precursor or a large ligand, or was on Mo or a silicide.", "In all 26 whole reactions that were checked against tabulated enthalpies (of metal halides, carbonyls and RuO₄), all four methods put the way from the gaseous precursor to the film too far uphill, by a mean 1.6 to 1.9 eV a molecule (47% to 57% of the mean size). Their spread doesn't show this error, and how it's shared among the steps is unknown.", "A random 162 steps were searched again on PET-MAD alone, about three times as hard and from another seed. In rev-vdW-DF2 its top was over 0.1 eV lower (about 14% of a typical barrier) in 24, and that much higher in 11. Only 10 of the lower ones were converged saddles that lead to the products, and those were at most 0.5 eV lower.", "As a test of the program alone, VASP made r²SCAN+rVV10 single points on the same structures for 1099 steps of smaller fragments without spin. Its barriers differed from our DFT code's by a mean 0.004 eV (0.6% of their mean size), and by at most 0.03."], "outcome": "The top is a saddle that was converged on DFT's forces, with a negative curvature along its mode. DFT relaxations from its two sides gave the structures before and after it. Those could stop at 0.05 eV/Å, so either may be a shelf and no true minimum.", "top_above_the_reactants_eV": {"rev-vdW-DF2": 0.16, "r²SCAN+rVV10": 0.17, "optB88-vdW": 0.11, "RPBE": 0.1, "range": "0.07 eV, 52% of their mean size (0.06 eV without RPBE)"}, "reaction_energy_eV": {"rev-vdW-DF2": -0.35, "r²SCAN+rVV10": -0.43, "optB88-vdW": -0.39, "RPBE": -0.36, "range": "0.08 eV, 21% of their mean size (0.08 eV without RPBE)", "signs": "agree"}, "rates": {"about": "By transition-state theory, at kT/h over the highest in free energy of the top and the two sides, with no tunnelling, diffusion or count of equivalent paths. Where two fragments meet, a constant is per site, and is to be multiplied by both coverages. The adsorbate's atoms vibrate harmonically on a rigid slab, with imaginary modes and those under 50 cm⁻¹ raised to that, which understates the entropy of what is loosely bound.", "°C": [200, 300, 400], "forward": {"rev-vdW-DF2_zero_point_change_to_the_top_eV": -0.03, "rev-vdW-DF2_prefactor_over_the_top_at_300_°C_per_s": "2.3e+13", "log10_rate_constant_per_s": {"rev-vdW-DF2": [11.9, 12.2, 12.4], "r²SCAN+rVV10": [11.8, 12.1, 12.3], "optB88-vdW": [12.4, 12.6, 12.8], "RPBE": [12.6, 12.7, 12.9], "range": [0.8, 0.6, 0.6], "range_without_RPBE": [0.6, 0.5, 0.5]}}, "backward": {"rev-vdW-DF2_zero_point_change_to_the_top_eV": 0.0, "rev-vdW-DF2_prefactor_over_the_top_at_300_°C_per_s": "8.0e+12", "log10_rate_constant_per_s": {"rev-vdW-DF2": [7.4, 8.4, 9.1], "r²SCAN+rVV10": [6.4, 7.6, 8.4], "optB88-vdW": [7.5, 8.5, 9.1], "RPBE": [8.0, 8.9, 9.5], "range": [1.6, 1.3, 1.1], "range_without_RPBE": [1.1, 0.9, 0.7]}}}, "in_rev-vdW-DF2": {"apart": {"Zn(C2H5)*": "Zn to 3 Ru", "RuOF4*": "Ru to 3 Ru; F to 1 Ru (×3); O to 2 Ru", "RuOF3*": "Ru to 2 Ru; F to 1 Ru (×2); O to 1 Ru", "Zn(C2H5)F*": "Zn to 3 Ru; F to 1 Ru"}, "along_the_path": {"before": {"eV_against_the_top_on_the_structures_mesh": -0.29, "parting_Ru9–F10_Å": 2.03, "forming_Zn1–F10_Å": 3.88, "bonded": "Zn to 3 Ru; Ru to 3 Ru; F to 1 Ru (×3); O to 3 Ru"}, "top": {"eV_against_the_top_on_the_structures_mesh": 0.0, "parting_Ru9–F10_Å": 2.33, "forming_Zn1–F10_Å": 3.16, "bonded": "Zn to 3 Ru; Ru to 2 Ru; F to 1 Ru (×3); O to 1 Ru"}, "after": {"eV_against_the_top_on_the_structures_mesh": -0.4, "parting_Ru9–F10_Å": 3.42, "forming_Zn1–F10_Å": 2.29, "bonded": "Zn to 3 Ru; Ru to 2 Ru; F to 2 Ru; F to 1 Ru (×2); O to 1 Ru"}}, "at_the_top": {"bonds_to_the_slab_Å": {"Zn1–Ru(s)": [2.68, 2.68, 2.77], "Ru9–Ru(s)": [2.51, 2.65], "F10–Ru(s)": [2.14], "F11–Ru(s)": [2.12], "F12–Ru(s)": [2.13], "O14–Ru(s)": [1.94]}, "own_bonds_Å": {"Zn1–C2": 1.98, "C2–C5": 1.52, "Ru9–F10": 2.33, "Ru9–F11": 2.04, "Ru9–F12": 2.02, "Ru9–F13": 1.9, "Ru9–O14": 1.84}, "bader_charge_e": -1.35, "bader_charges_e": {"Zn1": 0.49, "C2": -0.25, "C5": 0.03, "Ru9": 1.48, "F10": -0.66, "F11": -0.61, "F12": -0.61, "F13": -0.55, "O14": -0.74}, "work_function_eV": {"clean": 5.3, "with_it": 5.93}, "d_band_centre_of_the_bonded_atoms_when_clean_eV": -1.46, "moment_of_the_cell_μB": 0.61, "largest_move_of_a_slab_atom_Å": 0.1, "wavenumbers_cm-1": "83i 37 42 47 51 58 65 69 98 105 126 130 143 165 209 216 217 233 311 334 337 400 429 479 484 576 605 626 879 915 982 1092 1199 1360 1399 1436 1441 2921 2953 2973 2997 3016", "structure_Å": "Zn1 0.00 0.00 2.20; C2 -0.29 -0.27 4.13; H3 -0.33 0.74 4.57; H4 0.61 -0.78 4.50; C5 -1.57 -1.07 4.38; H6 -1.53 -2.06 3.91; H7 -2.46 -0.55 4.01; H8 -1.71 -1.23 5.46; Ru9 5.38 0.89 2.17; F10 3.07 0.69 1.91; F11 5.39 -1.14 2.12; F12 5.34 2.91 2.15; F13 4.95 0.81 4.02; O14 7.21 0.90 1.96; Ru(s) 0.09 -1.53 0.00; Ru(s) -1.24 0.86 -0.01; Ru(s) 1.46 0.87 0.02; Ru(s) 4.09 0.81 0.02; Ru(s) 6.96 0.82 0.05; Ru(s) 5.52 -1.52 0.03; Ru(s) 5.51 3.22 0.05"}}, "notes_on_the_results": {"doubts": ["The minimum just before the top, with the reactants side by side, lies 0.13 eV below them apart, so the barrier from there is that much higher."]}, "run_times": ["a search for a fragment's poses with the learned potential PET-MAD (72 atoms): 352 s on 16 vCPUs (AMD EPYC).", "a search for a step's saddles with the learned potential PET-MAD (78 atoms): 4,743 s on 16 vCPUs (Intel Xeon).", "rev-vdW-DF2 search for a saddle and its ends in our DFT code, with the learned potential PET-MAD choosing the steps, 2 runs (78 atoms): 948 to 3,463 s each on 16 vCPUs (AMD EPYC, Intel Xeon).", "rev-vdW-DF2 relaxation of a slab in our DFT code (64 atoms): 29 s on 16 vCPUs (AMD EPYC).", "rev-vdW-DF2 single point on a slab in our DFT code, with a search for lower electronic states, 3 runs (64 to 78 atoms): 18 to 894 s each on 16 vCPUs (AMD EPYC, Intel Xeon).", "r²SCAN+rVV10 single point on a slab in our DFT code, with a search for lower electronic states, 2 runs (64 to 78 atoms): 115 to 2,668 s each on 16 vCPUs (AMD EPYC, Intel Xeon).", "optB88-vdW single point on a slab in our DFT code, with a search for lower electronic states, 2 runs (64 to 78 atoms): 35 to 369 s each on 16 vCPUs (AMD EPYC, Intel Xeon).", "RPBE single point on a slab in our DFT code, with a search for lower electronic states, 2 runs (64 to 78 atoms): 31 to 270 s each on 16 vCPUs (AMD EPYC).", "searches for saddles and their ends with a learned potential, and not DFT (78 atoms): 13 s on one shared H100.", "rev-vdW-DF2 force constants of an adsorbate by finite differences in our DFT code, 3 runs (78 atoms): 745 to 1,172 s each on 16 vCPUs (AMD EPYC, Intel Xeon)."]}